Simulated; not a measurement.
{"formula": "Rb3CeF8", "space_group": "I4/mmm", "property": "relaxed structure and formation energy", "method": {"name": "r²SCAN", "program": "dft", "known_error": "On oxides and halides in our tests, it missed measured formation enthalpies by 0.07 eV per atom and volumes by 1% on average. Its competing phases and elements may have used any of our builds. Put on one zero, their energies agreed within 0.13 meV per atom in nine of ten, but about one magnetic run in fifty ended in another state."}, "notes": ["A learned potential took the relaxation's first steps, and DFT finished it. No distortion of lower symmetry was looked for, except any that an order of spins or orbitals brings, so the crystal may be unstable against one.", "The hull is built from a list of measured and predicted phases of these elements, in the same method. Most of those were relaxed by a learned potential and then loosely by DFT, which in a few left the potential's cell as it was.", "The states at the Fermi level are averaged over about 0.1 eV.", "A label such as Rb1 counts that element's sites, in the structure's order.", "The formation energy is relative to bcc Rb, fcc Ce and F₂ molecules.", "Our list of phases has no other structure of this formula, so none was compared.", "r²SCAN leaves the 4f electron of trivalent Ce at the Fermi level, which can make an insulator a metal. A partly filled 4f shell has several states in r²SCAN, and a calculation can end in one that is up to 0.1 eV per atom above the lowest.", "Without a U, r²SCAN can turn an insulating oxide or halide with moments into a metal.", "r²SCAN can give a metal moments that are too large, or that the real one lacks, and can choose the wrong order."], "caution": "Some of these results are doubtful; see the notes after them.", "structure": {"cell": {"a": 6.181, "c": 12.467}, "sites": [["Rb", "2a", 0, 0, 0], ["Rb", "4d", 0, 0.5, 0.25], ["Ce", "2b", 0, 0, 0.5], ["F", "16m", 0.2103, 0.2103, 0.3931]], "relaxed_in": "r²SCAN", "before_relaxation": {"source": "a calculated one from the Alexandria database", "space_group": "I4/mmm", "cell": {"a": 6.299, "c": 12.49}, "sites": [["Rb", "2a", 0, 0, 0], ["Rb", "4d", 0, 0.5, 0.25], ["Ce", "2b", 0, 0, 0.5], ["F", "16m", 0.2096, 0.2096, 0.3938]]}}, "values": {"formation_energy_eV_per_atom": -3.173, "energy_above_hull_meV_per_atom": 66, "cohesive_energy_eV_per_atom": 4.28, "band_gap_eV": 0.0, "states_at_fermi_level_per_eV_per_atom": 0.58, "unenhanced_sommerfeld_coefficient_mJ_per_K2_per_mol_of_atoms": 1.37, "density_g_per_cm3": 3.82, "volume_Å3_per_atom": 19.85, "magnetic_order": "ferromagnetic", "kind_of_order_is_decided_in_this_method": false, "net_moment_μB_per_formula_unit": 1.0, "dimensions_of_bonding": 3, "is_polar": false, "nearest_neighbours_Å": {"Ce–F": 2.27, "Rb–F": 2.84}, "neighbours": {"Rb1": "8 F at 2.86 Å [distorted RbF₈ cube]", "Rb2": "8 F at 2.84 Å [distorted RbF₈ cube]", "Ce": "8 F at 2.27 Å [CeF₈ cube]", "F": "1 Ce at 2.27 Å and 3 Rb (2 at 2.84 and 1 at 2.86 Å)"}, "lowest_mixture_of_other_formulas": [{"formula": "Rb2CeF6", "space_group": "C2/c", "share_of_atoms": 0.75, "formation_energy_eV_per_atom": -3.639, "structure_is_by_analogy": true}, {"formula": "RbF2", "space_group": "I4/mmm", "share_of_atoms": 0.25, "formation_energy_eV_per_atom": -2.038, "structure_is_from": "Alexandria"}], "energy_above_that_mixture_meV_per_atom": 66}, "notes_on_the_results": {"notes": ["A rougher run with slight opposed spins ended close enough in energy to parallel spins that those may not be the lowest, so the kind of order isn't decided.", "Any gap is under 0.05 eV. Its Fermi level lies about 0.1 eV below a gap of about 3.0 eV, with 1 hole between them for every 12 atoms."]}, "run_times": {"relaxation_and_ground_state": ["The learned potential PET-MAD, first guess at the structure, which DFT may not use (12 atoms): 11 s on 4 vCPUs (AMD EPYC).", "r²SCAN single point, 10 runs (12 atoms): from 8 s (75 k-points, light settings) to 46 s (75 k-points, spin-polarised, light settings) on 4 vCPUs (Intel Xeon), summing to 3.6 min.", "r²SCAN single point (12 atoms, 392 k-points, spin-polarised): 11 s on 16 vCPUs (Intel Xeon).", "r²SCAN relaxation, 2 runs (12 atoms): 8 s (144 k-points, 5 steps) and 29 s (200 k-points, spin-polarised, 6 steps) on 16 vCPUs (Intel Xeon).", "r²SCAN single point with band energies, 2 runs (12 atoms, 392 k-points, spin-polarised): 20 s (bands at 101 k-points) and 21 s (bands at 23 k-points) on 16 vCPUs (Intel Xeon).", "Together these used 39 vCPU-minutes."]}}